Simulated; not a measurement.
{"formula": "SrMoSbO6", "space_group": "P-31c", "property": "band gap", "method": {"name": "HSE06, without phonons or spin–orbit coupling", "program": "dft", "known_error": "In our one test on a magnet of a 4d or 5d metal HSE06's gap was about 2 eV wider than the measured one, and in 44 magnetic insulators of 3d metals it missed by 0.7 eV on average."}, "notes": ["Those differ slightly, which adds to the error of any difference between the runs, and can by itself fail a check.", "Whether the gap is direct is judged in the zone of the magnetic cell, which is twice as large as the crystal's primitive cell and folds its bands.", "Spin–orbit coupling, which is left out, may change this gap.", "An atomic sphere holds only a third to three quarters of a 4d or 5d ion's spin.", "The remaining notes are on the crystal's structure and ground state.", "The gap in r²SCAN+U may be too narrow, but a U on Mo or W can also open a gap in a crystal that is really a metal.", "r²SCAN+U can choose the wrong magnetic order, or give one to a crystal that really has none.", "A U can give moments to a compound with one d electron that really has none, as it does the metal SrVO₃, and VO₂, whose ions really pair."], "caution": "Some of these results are doubtful; see the notes after them.", "structure": {"cell": {"a": 5.324, "c": 10.585}, "sites": [["Sr", "2b", 0, 0, 0], ["Mo", "2c", "1/3", "2/3", 0.25], ["Sb", "2d", "2/3", "1/3", 0.25], ["O", "12i", 0.0013, 0.3878, 0.1464]], "relaxed_in": "r²SCAN+U (U = 2.7 eV on Mo)", "starting_structure": "a calculated one from the Alexandria database"}, "values": {"band_gap_eV": 1.91, "gap_type": "indirect, but nearly direct", "least_direct_gap_eV": 1.94, "band_gap_with_spin_orbit_eV": null, "sizes_of_the_largest_moments_within_atomic_spheres_μB": {"Mo": 0.54}}, "ground_state": {"method": "r²SCAN+U", "program": "dft", "energy_above_hull_meV_per_atom": 89, "band_gap_eV": 1.57, "band_gap_with_spin_orbit_eV": 1.56, "magnetic_order": "antiferromagnetic"}, "notes_on_the_results": {"notes": ["HSE06 can hold up moments and open a false gap in a compound of a 4d or 5d metal that is really a metal, as many ruthenates and molybdates are.", "HSE06 with spin–orbit coupling isn't set up here for magnets. The change that the coupling makes in r²SCAN+U would leave a gap of 1.90 eV, but what it does to this partly filled shell there needn't hold in HSE06."]}, "run_times": {"this_property": ["HSE06 single point with band energies (36 atoms, 16 k-points, bands at 4 k-points, spin-polarised): 2.5 min on 16 vCPUs (AMD EPYC).", "PBEsol+U single point, 2 runs (36 atoms, 4 k-points, spin-polarised): 11 to 14 s each on 4 vCPUs (AMD EPYC).", "PBEsol+U search for the lowest filling of the orbitals (36 atoms, 4 k-points, spin-polarised, light settings): 2.0 min on 4 vCPUs (AMD EPYC).", "HSE06 single point with band energies (36 atoms, 16 k-points, bands at 4 k-points, spin-polarised): 5.5 min on 32 vCPUs (AMD EPYC).", "Together these used 3.8 vCPU-hours."]}}